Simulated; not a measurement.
{"subject": "Diffusion of one Cu adatom on two layers of pseudomorphic Ru on Ir(111)", "series": ["Adatoms on two layers of pseudomorphic Ru on Ir(111), in which the adatom changes", "Cu adatoms on Ir(111), with a pseudomorphic cap beneath them, in which the cap changes"], "substrate": "The cell has Ir₄₈Ru₃₂ and one adatom, in 10.84 × 10.84 Å at 60°, and is 24.4 Å high. It was cut from the fcc crystal (a = 3.834 Å in r²SCAN+rVV10), with close-packed rows along x, and its lowest 32 atoms are held. The added element's arrangement is a chosen model, begun on the sites that continue the metal's own stacking, and wasn't compared with others, such as mixed, clustered or misfitted ones. The clean slab was relaxed in each semilocal method, also from one random shake, which found nothing lower by over 0.02 eV. No other reconstruction was tried, whatever the real face does.", "method": {"r²SCAN+rVV10": "Plane-wave PAW in the DFT code, with a cutoff of 570 eV (the middle of a smooth one), 3 × 3 k-points centred on Γ, Gaussian smearing of 0.15 eV extrapolated to zero, and a dipole correction. Sites and saddles were run without spin, unless a test of each found a lower magnetic state. Each site and saddle is converged to 0.03 eV/Å on DFT's own forces, and each saddle's DFT curvature along its path is negative or nearly zero, unless a doubt says otherwise. Forces had an SCF tolerance of 1e-6 eV an atom, which is looser than the default. Each energy had the default, and the program's search for lower electronic states.", "PBEsol": "Converged in the same way at its own lattice constant (-0.1%), with a cutoff of 420 eV. Its points began at r²SCAN+rVV10's, and it had no search of its own for other sites or paths.", "RPBE": "Converged in the same way at its own lattice constant (+1.4%), with a cutoff of 420 eV. Its points began at r²SCAN+rVV10's, and it had no search of its own for other sites or paths.", "search": "The learned potential PET-MAD-S v1.6.0, corrected to this case's 13 r²SCAN+rVV10 points, proposed the structures. From 6 unlike places it found 2 sites and traced 2 paths between sites, and 4 exchanges with one surface atom, of which DFT followed the lowest if it came within about 0.6 eV of the hops. Every energy here is DFT's, but which sites a saddle joins, and the stability of each point in other directions, rest on that corrected potential. An exchange that DFT didn't follow can still end far below the adatom's lowest site.", "left_out": "The energies have no zero-point or thermal part, and no spin–orbit coupling. The cell is neutral, and the surface has no defects but those named."}, "known_errors": ["No measurement on a strained, capped, alloyed or partly covered metal was compared. Against 87 measured barriers on flat faces, mostly of metals, r²SCAN+rVV10's median error is 26% (0.08 eV), more often too high than too low, which misses our mark of 20%. Between cases that share an adatom or a substrate and differ by over 0.1 eV, it has the right order in 169 of 186 pairs, with a mean error of 47% of the mean difference. The measurements have errors too, and those of different laboratories sometimes differ severalfold. On the 67 that all three have, the median errors are 25% in r²SCAN+rVV10, 26% in PBEsol and 19% in RPBE.", "Against 26 measured adsorption energies of metal atoms, nearly all on metals, r²SCAN+rVV10's median error is 26% (0.53 eV; always guessing the measured median gives 15%), and it binds too strongly in 21. That misses our mark of 10%.", "A harder search from other starts, begun on another potential, was made for 24 random cases of this sort. It changed none of 31 barriers by over 0.03 eV, and 2 more had a value in only one of the searches. Rearranged structures are only met by chance, and it met one over 0.1 eV below the usual search's lowest in 1 of those cases. In one its lowest site was 1.6 eV (20%) higher.", "In 15 random cases on flat metals, two more layers with a finer k-mesh and more vacuum changed barriers by a mean of 0.01 eV (2% of their mean size) and at most 0.03 eV, and adsorption energies by a mean of 0.04 eV (1% or less of their mean size) and at most 0.14 eV. In 1 case the larger cell gave no barrier. In one more the two cells' lowest sites were unlike structures, 2.8 eV apart.", "In 11 random cases on flat metals, a wider cell changed barriers by a mean of 0.01 eV (3% of their mean size) and at most 0.07 eV, and adsorption energies by a mean of 0.04 eV (1% of their mean size) and at most 0.11 eV. In one more the two cells' lowest sites were unlike structures, 1.1 eV apart."], "meanings": "An adsorption energy is from the clean slab and the free atom, and is negative where the atom binds. A barrier for hopping is the highest saddle on the lowest route that was found from the adatom's lowest site to a copy of it, less that site's energy. A structure counts as rearranged, and not as a site, if an atom of the slab has left its place, or if the adatom lies over 2 Å below where it would touch the slab from above (by covalent radii).", "doubts": ["Some of these results are doubtful; see the notes after them."], "energies_eV": {"barrier for hopping, in the easiest direction": {"r²SCAN+rVV10": 0.124, "PBEsol": 0.125, "RPBE": 0.096}, "adsorption energy": {"r²SCAN+rVV10": -3.527, "PBEsol": -3.512, "RPBE": -2.686}}, "agreement_between_methods": ["The barrier for hopping spans 0.029 eV among these 3 methods, or 25% of their mean size.", "The adsorption energy spans 0.841 eV among these 3 methods, or 26% of their mean size.", "They agree on the sign of each energy that more than one of them gives."], "rates_per_second": {"about": "At 25, 100, 250 and 400 °C, for crossing one copy of that saddle from the site that its barrier counts from, by transition-state theory with no tunnelling or recrossing. Every method takes r²SCAN+rVV10's prefactors, which treat the adatom alone, on a held slab, as a quantum harmonic oscillator. The prefactors haven't been checked against measurements, and an error of 0.1 eV in a barrier changes a rate 49-fold at 25 °C and 5.6-fold at 400 °C.", "hopping, in the easiest direction": {"prefactor": "2.1e12, 2.1e12, 2.1e12, 2.1e12 (from vibrations of 2.7, 2.7 and 5.6 THz at the site, and 3.4 and 5.7 THz across the saddle)", "note": "The barrier is under 3 kT from 100 °C in RPBE, and from 250 °C in r²SCAN+rVV10 and PBEsol. The motion is then no longer by separate hops, and the rate is only a scale.", "r²SCAN+rVV10": "1.7e10, 4.5e10, 1.4e11, 2.5e11", "PBEsol": "1.6e10, 4.4e10, 1.3e11, 2.5e11", "RPBE": "5.1e10, 1.1e11, 2.5e11, 4.1e11", "fastest_over_slowest": "3.1, 2.5, 1.9, 1.6"}}, "routes_in_r²SCAN+rVV10": {"barrier for hopping, in the easiest direction": "Routes of this height span the whole plane. On the corrected potential one of them has 2 moves, of 1.6 and 1.6 Å, and advances by (-2.7, 0.0) Å."}, "sites_and_saddles_in_r²SCAN+rVV10": {"lowest site": {"place": "an hcp hollow (above an atom of the second layer)", "nearest_neighbours_A": "3 Ru at 2.49", "height_over_the_clean_slab's_outermost_atom_A": 1.89, "most_displaced_atom_of_the_slab": "Ru, by 0.08 Å", "adatom's_Bader_charge_e": 0.05, "adatom's_Hirshfeld_moment_muB": 0.0, "change_in_the_work_function_eV": -0.27, "atoms_around_the_adatom_A": "Cu 0.00 0.00 0.00; Ru 1.42 0.82 -1.87; Ru 0.00 -1.64 -1.87; Ru -1.42 0.82 -1.87; Ru 2.71 -1.57 -1.88; Ru 0.00 3.13 -1.88; Ru -2.72 -1.57 -1.88; Ru 0.00 0.00 -3.92"}, "saddle of the hop": {"energy_over_the_lowest_site_eV": 0.124, "place": "a bridge", "nearest_neighbours_A": "2 Ru at 2.43", "height_over_the_clean_slab's_outermost_atom_A": 1.95, "most_displaced_atom_of_the_slab": "Ru, by 0.08 Å", "adatom's_Bader_charge_e": 0.05, "adatom's_Hirshfeld_moment_muB": 0.0, "change_in_the_work_function_eV": -0.3, "adatom's_rough_share_of_the_motion_along_the_path": 0.99, "atoms_around_the_adatom_A": "Cu 0.00 0.00 0.00; Ru -0.67 1.27 -1.96; Ru 0.77 -1.22 -1.96; Ru -1.96 -1.13 -1.92; Ru 2.06 1.19 -1.93; Ru -3.34 1.21 -1.95; Ru -0.62 -3.50 -1.95; Ru 0.74 0.42 -4.00; Ru 0.74 3.57 -1.95; Ru 3.46 -1.14 -1.95"}, "other site 1": {"energy_over_the_lowest_site_eV": 0.042, "place": "an fcc hollow (above no atom of the second layer)", "nearest_neighbours_A": "3 Ru at 2.51", "height_over_the_clean_slab's_outermost_atom_A": 1.93, "most_displaced_atom_of_the_slab": "Ru, by 0.06 Å", "adatom's_Bader_charge_e": 0.05, "adatom's_Hirshfeld_moment_muB": 0.0, "change_in_the_work_function_eV": -0.29, "atoms_around_the_adatom_A": "Cu 0.00 0.00 0.00; Ru -1.40 -0.81 -1.92; Ru 0.00 1.62 -1.92; Ru 1.40 -0.81 -1.92; Ru 0.00 -3.12 -1.92; Ru 2.70 1.56 -1.92; Ru -2.70 1.56 -1.92"}}, "clean_surface": {"work_function_eV": {"r²SCAN+rVV10": 4.96, "PBEsol": 4.99, "RPBE": 4.68}, "top_layer's_d_band_centre_from_the_Fermi_level_eV": {"r²SCAN+rVV10": {"Ru": -1.55}}}, "free_atom": {"moment_muB": {"r²SCAN+rVV10": 1.0, "PBEsol": 1.0, "RPBE": 1.0}}, "notes_on_the_results": {"doubts": ["For the lowest site and saddle of the hop, the program warned in r²SCAN+rVV10 that it couldn't rule out a lower magnetic state."]}, "run_times": ["r²SCAN+rVV10 relaxation of a bulk metal in the DFT code (1 atoms): 12 s on 8 vCPUs (AMD EPYC).", "r²SCAN+rVV10 relaxation of a clean slab (80 atoms): 1,291 s on 16 vCPUs (AMD EPYC).", "search for sites and paths on the learned potential PET-MAD-S v1.6.0 (81 atoms): 299 s on 8 vCPUs (AMD EPYC).", "r²SCAN+rVV10 single points that steer the search in the DFT code, 2 runs (81 atoms): 134 to 696 s each on 16 vCPUs (AMD EPYC 9755, Intel Xeon).", "search for sites and paths on the learned potential PET-MAD-S v1.6.0, corrected to the DFT points so far, 2 runs (81 atoms): 269 to 406 s each on 8 vCPUs (AMD EPYC, Intel Xeon).", "r²SCAN+rVV10 points that settle a minimum, and its search for lower states, in the DFT code, 2 runs (81 atoms): 1,835 to 2,035 s each on 16 vCPUs (AMD EPYC).", "r²SCAN+rVV10 points that settle a saddle, and its search for lower states, in the DFT code (81 atoms): 2,500 s on 16 vCPUs (Intel Xeon).", "r²SCAN+rVV10 single point of a clean slab, with the search for lower states, in the DFT code (80 atoms): 4,063 s on 16 vCPUs (Intel Xeon).", "r²SCAN+rVV10 states of a free atom in the DFT code (1 atoms): 40 s on 8 vCPUs (AMD EPYC).", "r²SCAN+rVV10 single points for the adatom's vibrations in the DFT code, 2 runs (81 atoms): 603 to 866 s each on 16 vCPUs (Intel Xeon).", "PBEsol relaxation of a bulk metal in the DFT code (1 atoms): 8 s on 8 vCPUs (AMD EPYC).", "PBEsol relaxation of a clean slab, 2 runs (80 atoms): 29 to 269 s each on 16 vCPUs (AMD EPYC).", "PBEsol single point of a clean slab, with the search for lower states, in the DFT code (80 atoms): 365 s on 16 vCPUs (Intel Xeon).", "PBEsol states of a free atom in the DFT code (1 atoms): 11 s on 8 vCPUs (AMD EPYC).", "PBEsol points that settle a minimum, and its search for lower states, in the DFT code, 2 runs (81 atoms): 465 to 546 s each on 16 vCPUs (Intel Xeon, Intel Xeon 6975P-C).", "PBEsol points that settle a saddle, and its search for lower states, in the DFT code (81 atoms): 606 s on 16 vCPUs (AMD EPYC 9755).", "RPBE relaxation of a bulk metal in the DFT code (1 atoms): 9 s on 8 vCPUs (AMD EPYC).", "RPBE relaxation of a clean slab, 2 runs (80 atoms): 22 to 289 s each on 16 vCPUs (AMD EPYC).", "RPBE single point of a clean slab, with the search for lower states, in the DFT code (80 atoms): 307 s on 16 vCPUs (AMD EPYC).", "RPBE states of a free atom in the DFT code (1 atoms): 11 s on 8 vCPUs (AMD EPYC).", "RPBE points that settle a minimum, and its search for lower states, in the DFT code, 2 runs (81 atoms): 514 to 929 s each on 16 vCPUs (Intel Xeon 6975P-C, Intel Xeon Platinum 8488C).", "RPBE points that settle a saddle, and its search for lower states, in the DFT code (81 atoms): 1,096 s on 16 vCPUs (Intel Xeon)."]}